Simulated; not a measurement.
{"formula": "SrPd2GeSi", "space_group": "P4/nmm", "property": "Bader charges", "method": {"name": "r²SCAN, with Bader's analysis of the density", "program": "our DFT code", "known_error": "In our tests on over 100 crystals, our DFT code's and VASP's mean charges of an element differed by 0.01 e in the median, and by about 0.3 e at most, in perchlorates, where our DFT code's match a calculation with all the electrons."}, "notes": ["A Bader charge is not an oxidation state: in a salt it's usually smaller, and in an alloy it also counts how the atoms share the space.", "Our own script averages the atoms' charges, and gives any maximum of the density on a bond between two like atoms of a non-metal or metalloid to those atoms.", "Electrons between the atoms, as in an electride, count as an atom's unless the density has a maximum there."], "values": {"mean_charges_e": {"Sr": 1.4, "Pd": -0.82, "Ge": -0.03, "Si": 0.27}, "mean_basin_volumes_Å3": {"Sr": 17.6, "Pd": 21.4, "Ge": 18.8, "Si": 16.5}}, "structure": {"origin_choice": 2, "cell": {"a": 4.358, "c": 10.067}, "sites": [["Sr", "2c", 0.25, 0.25, 0.2517], ["Pd", "2a", 0.75, 0.25, 0], ["Pd", "2c", 0.25, 0.25, 0.6379], ["Ge", "2b", 0.75, 0.25, 0.5], ["Si", "2c", 0.25, 0.25, 0.8833]], "relaxed_in": "r²SCAN", "starting_structure": "a calculated one from the Open Quantum Materials Database"}, "ground_state": {"method": "r²SCAN", "program": "our DFT code", "energy_above_hull_meV_per_atom": 24, "magnetic_order": "none"}, "run_times": {"this_property": ["Our DFT code, r²SCAN single point with Bader charges (10 atoms, 486 k-points): 15 s on 4 vCPUs (AMD EPYC)."]}}